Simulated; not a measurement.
{"formula": "CaPd6Sn", "space_group": "P-6m2", "property": "relaxed structure and formation energy", "method": {"name": "r²SCAN", "program": "dft", "known_error": "On alloys and other crystals with few anions or none in our tests, it missed measured formation enthalpies by 0.05 eV per atom and volumes by 1.5% on average. Its competing phases and elements may have used any of our builds. Put on one zero, their energies agreed within 0.13 meV per atom in nine of ten, but about one magnetic run in fifty ended in another state."}, "notes": ["A learned potential took the relaxation's first steps, and DFT finished it. No distortion of lower symmetry was looked for, except any that an order of spins or orbitals brings, so the crystal may be unstable against one.", "The values with spin–orbit coupling rest on a further run, with no atom moved. All the others leave it out.", "The hull is built from a list of measured and predicted phases of these elements, in the same method. Most of those were relaxed by a learned potential and then loosely by DFT, which in a few left the potential's cell as it was.", "In our tests the cohesive energies of 22 transition metals missed by 0.4 eV per atom on average, and a compound carries its elements' errors in proportion.", "The states at the Fermi level are averaged over about 0.1 eV.", "A label such as Pd1 counts that element's sites, in the structure's order.", "The formation energy is relative to fcc Ca, fcc Pd (ferromagnetic in r²SCAN, unlike the real metal; the moments lower that metal by about 10 meV per Pd atom) and grey Sn.", "Our list of phases has no other structure of this formula, so none was compared.", "r²SCAN puts grey tin, the reference for Sn, about 0.1 eV per atom too far below white tin, the metal (against the real difference in Mehl et al., arXiv:2010.07168). So a metal's formation energy can be about 0.1 eV too high for each Sn atom, as our fit to measured intermetallics also finds, with a wide scatter. That changes its energy above the hull only where elemental Sn is a competing phase."], "structure": {"cell": {"a": 5.756, "c": 4.6}, "sites": [["Ca", "1a", 0, 0, 0], ["Pd", "3j", 0.4999, 0.5001, 0], ["Pd", "3k", 0.8282, 0.1718, 0.5], ["Sn", "1d", "1/3", "2/3", 0.5]], "relaxed_in": "r²SCAN", "before_relaxation": {"source": "a calculated one from the Alexandria database", "space_group": "P-6m2", "cell": {"a": 5.807, "c": 4.648}, "sites": [["Ca", "1a", 0, 0, 0], ["Pd", "3j", 0.5001, 0.4999, 0], ["Pd", "3k", 0.8283, 0.1717, 0.5], ["Sn", "1d", "1/3", "2/3", 0.5]]}}, "values": {"formation_energy_eV_per_atom": -0.499, "energy_above_hull_meV_per_atom": 36, "cohesive_energy_eV_per_atom": 4.24, "band_gap_eV": 0.0, "states_at_fermi_level_per_eV_per_atom": 0.26, "unenhanced_sommerfeld_coefficient_mJ_per_K2_per_mol_of_atoms": 0.61, "density_g_per_cm3": 10.03, "volume_Å3_per_atom": 16.5, "magnetic_order": "none", "formation_energy_with_spin_orbit_eV_per_atom": -0.494, "band_gap_with_spin_orbit_eV": 0.0, "states_at_fermi_level_with_spin_orbit_per_eV_per_atom": 0.27, "dimensions_of_bonding": 3, "is_polar": false, "nearest_neighbours_Å": {"Pd–Pd": 2.79, "Pd–Sn": 2.84, "Ca–Pd": 2.87}, "neighbours": {"Ca": "12 Pd (6 at 2.87 and 6 at 2.88 Å) [anticuboctahedron]", "Pd1": "8 Pd (4 at 2.82 and 4 at 2.88 Å), 2 Sn at 2.84 Å and 2 Ca at 2.88 Å [anticuboctahedron]", "Pd2": "8 Pd (2 at 2.79, 4 at 2.82 and 2 at 2.97 Å), 2 Ca at 2.87 Å and 2 Sn at 2.88 Å [anticuboctahedron]", "Sn": "12 Pd (6 at 2.84 and 6 at 2.88 Å) [anticuboctahedron]"}, "lowest_mixture_of_other_formulas": [{"formula": "CaPd3", "space_group": "R-3m", "share_of_atoms": 0.5, "formation_energy_eV_per_atom": -0.571, "structure_is_by_analogy": true}, {"formula": "Pd3Sn", "space_group": "Pm-3m", "share_of_atoms": 0.5, "formation_energy_eV_per_atom": -0.5, "structure_is_from": "the Materials Project"}], "energy_above_that_mixture_meV_per_atom": 36}, "notes_on_the_results": {"notes": ["No lower state came from starting with parallel spins.", "Its electrons could fill whole bands, but these overlap the next by at least 0.78 eV."]}, "run_times": {"relaxation_and_ground_state": ["The learned potential PET-MAD, first guess at the structure, which DFT may not use (8 atoms): 14 s on 4 vCPUs (AMD EPYC).", "r²SCAN single point, 5 runs (8 atoms): from 10 s (288 k-points, light settings) to 21 s (891 k-points) on 4 vCPUs (AMD EPYC), summing to 74 s.", "r²SCAN relaxation (8 atoms, 392 k-points, 7 steps): 23 s on 4 vCPUs (AMD EPYC).", "r²SCAN single point with band energies (8 atoms, 441 k-points, bands at 152 k-points): 39 s on 4 vCPUs (AMD EPYC).", "r²SCAN single point with density of states (8 atoms, 175 k-points, 1,400-point k-mesh for the density of states): 21 s on 4 vCPUs (AMD EPYC).", "r²SCAN+SOC single point with density of states (8 atoms, 175 k-points, 1,400-point k-mesh for the density of states): 24 s on 16 vCPUs (AMD EPYC).", "Together these used 18 vCPU-minutes."]}}